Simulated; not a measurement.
{"formula": "Ba3SrRu2O9", "space_group": "C2/c", "property": "surface energy and band edges", "of": {"face": "(0 1 0)", "termination": "half a plane of Ba2Sr2, with O at 0.19 Å beneath it as cut"}, "method": {"name": "r²SCAN on a slab, with HSE06 for the band edges that are marked so", "program": "dft", "known_error": "Magnets with a gap are untested, and on ten faces of other crystals ionisation energies were on average 0.8 eV too low in r²SCAN and 0.4 eV off in HSE06, and up to 1.7 and 1.1 too low."}, "notes": ["The slab was started in the crystal's magnetic order, and no other was tried at the face.", "The band edges are the crystal's own, and leave out the face's states in the gap.", "The moments are sizes, for each element's outermost atoms, however deep those lie. Each is within a sphere whose radius is about 0.4 of its atom's shortest bond, so a change in that bond at the face changes the value by that alone.", "The cut leaves half of one plane on each side, and a face that ends in a whole plane can have very different values.", "The cut breaks 22.1 Ba–O (2.88 to 3.11 Å) and 6.6 Sr–O (2.37 to 2.41 Å) bonds per nm², for the two new faces together.", "The slab's atoms weren't shaken in DFT, so any distortion that orders the orbitals at the face may have been missed. In our tests with a U on six faces whose ions have a choice of orbitals, shaking lowered two surface energies, by 12 and 23%.", "The slab is bare and stoichiometric. A learned potential (PET-OMat) chose its cut and starting positions, from which r²SCAN relaxed it, with its middle held. A reconstruction may have been missed.", "The remaining notes are on the crystal's structure and ground state.", "r²SCAN can choose the wrong magnetic order, or give one to a crystal that really has none."], "caution": "The crystal's structure or ground state is in some doubt; see the notes after the results.", "values": {"surface_energy_J_per_m2": 0.92, "ionisation_energy_eV": 2.99, "electron_affinity_eV": 1.5, "ionisation_energy_hse06_eV": 3.92, "electron_affinity_hse06_eV": 1.11, "gap_at_face_eV": 1.33, "filled_surface_states_above_valence_top_eV": 0.16, "tensile_surface_stress_averaged_over_directions_N_per_m": 1.6, "outer_atoms_move_out_from_slab_middle_A": {"Sr": -0.04, "Ba": -0.42}, "moment_within_spheres_of_topmost_atoms_μB": {"Ru": 1.44}, "their_moment_within_spheres_in_the_crystal_μB": {"Ru": 1.43}}, "structure": {"cell": {"a": 5.999, "b": 10.322, "c": 15.073, "beta": 92.1}, "sites": [["Ba", "4e", 0, 0.0071, 0.25], ["Ba", "8f", 0.01, 0.3346, 0.6025], ["Sr", "4a", 0, 0, 0], ["Ru", "8f", 0.0224, 0.3333, 0.1608], ["O", "4e", 0, 0.485, 0.25], ["O", "8f", 0.0492, 0.1759, 0.0995], ["O", "8f", 0.1785, 0.4057, 0.4241], ["O", "8f", 0.222, 0.2613, 0.2638], ["O", "8f", 0.2249, 0.0935, 0.8908]], "relaxed_in": "r²SCAN", "starting_structure": "a calculated one from the Materials Project", "slab": {"atoms": 120, "thickness_A": 20.6, "surface_cell": {"a": 6.0, "b": 15.07, "gamma": 92.1}}}, "ground_state": {"method": "r²SCAN", "program": "dft", "energy_above_hull_meV_per_atom": 0, "magnetic_order": "antiferromagnetic"}, "notes_on_the_results": {"notes": ["Another cut of this face gives 1.02 J/m².", "The remaining notes are on the crystal's structure and ground state.", "Without a U, the gap in r²SCAN of a compound with moments on an open d shell can be several times too narrow.", "The ground state leaves out spin–orbit coupling, which is strong on Ru, and can change or remove the moments, and with them the order and any gap."]}, "run_times": {"this_property": ["The learned potential PET-OMat, first guess at the structure, which DFT may not use (30 atoms): 15 s on 4 vCPUs (AMD EPYC).", "The learned potential PET-OMat, screening and relaxations of candidate slabs, 4 runs: from 3.3 min (at most 96 atoms, 1 face) to 10 min (at most 96 atoms, 12 faces) on 16 vCPUs (AMD EPYC), summing to 22 min.", "r²SCAN relaxation in a fixed cell, 6 runs (6 k-points, spin-polarised, cell with vacuum): from 1.9 min (60 atoms, 9 steps) to 4.6 min (120 atoms, 6 steps) on 16 vCPUs (AMD EPYC), summing to 21 min.", "r²SCAN single point, 11 runs (spin-polarised): from 23 s (30 atoms, 40 k-points) to 3.0 min (120 atoms, 8 k-points, cell with vacuum) on 16 vCPUs (AMD EPYC), summing to 17 min.", "r²SCAN single point with band energies, 3 runs (spin-polarised): from 20 s (30 atoms, 24 k-points, bands at 1 k-point) to 11 min (120 atoms, 8 k-points, bands at 22 k-points, cell with vacuum) on 16 vCPUs (AMD EPYC), summing to 21 min.", "HSE06 single point with band energies (30 atoms, 24 k-points, bands at 2 k-points, spin-polarised): 2.8 min on 16 vCPUs (AMD EPYC).", "HSE06 single point, 2 runs (90 atoms, 3 k-points, spin-polarised, cell with vacuum): 6.4 to 7.3 min each on 16 vCPUs (AMD EPYC).", "Together these used 26 vCPU-hours.", "These runs were for 4 cuts of its faces together."]}}